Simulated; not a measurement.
{"formula": "Ba2HfSe4", "space_group": "I4/mmm", "property": "band gap", "method": {"name": "HSE06, without phonons or spin–orbit coupling, but for the values that name the coupling", "program": "dft", "known_error": "In our tests on 150 semiconductors to which it gave 1 to 4 eV, HSE06 missed the measured gap by 0.3 eV on average, and was up to about 1 eV too narrow in ionic ones."}, "notes": ["The change that spin–orbit coupling makes to the gap is from HSE06 made self-consistent with it.", "Coordinates of k are in the reciprocal axes of the conventional cell."], "values": {"band_gap_eV": 1.16, "gap_type": "indirect", "valence_top_at": "zone-boundary point k = (0.5, 0.5, 0)", "conduction_bottom_at": "Γ", "least_direct_gap_eV": 1.35, "least_direct_gap_at": "Γ", "band_gap_with_spin_orbit_eV": 1.13, "gap_type_with_spin_orbit": "indirect, but nearly direct", "least_direct_gap_with_spin_orbit_eV": 1.16}, "structure": {"cell": {"a": 5.135, "c": 16.347}, "sites": [["Ba", "4e", 0, 0, 0.3585], ["Hf", "2a", 0, 0, 0], ["Se", "4c", 0, 0.5, 0], ["Se", "4e", 0, 0, 0.1643]], "relaxed_in": "r²SCAN+rVV10", "starting_structure": "a calculated one from the Alexandria database"}, "ground_state": {"method": "r²SCAN+rVV10", "program": "dft", "energy_above_hull_meV_per_atom": 40, "band_gap_eV": 0.8, "band_gap_with_spin_orbit_eV": 0.77, "magnetic_order": "none"}, "run_times": {"this_property": ["HSE06 single point with band energies, 2 runs (7 atoms): 16 s (25 k-points, bands at 1 k-point) and 23 s (64 k-points, bands at 4 k-points) on 16 vCPUs (AMD EPYC).", "HSE06+SOC single point with band energies (7 atoms, 25 k-points, bands at 1 k-point): 83 s on 16 vCPUs (AMD EPYC).", "Together these used 33 vCPU-minutes."]}}